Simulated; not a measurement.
{"formula": "SrAu2ZnIn", "space_group": "I-4m2", "property": "plasma frequency and Fermi velocity", "method": {"name": "r²SCAN", "program": "The DFT code and BoltzTraP2 26.3.1", "known_error": "In our tests on 28 metals, its plasma frequencies missed the measured ones by 13% in the median and were mostly too high, most of all in the magnets Fe and FeSn, at 1.7 and 2.6 times the measured."}, "notes": ["BoltzTraP2 interpolated the bands from 1183 irreducible k-points. The sums over the Fermi surface are at 300 K, without spin–orbit coupling. The plasma frequency is Drude's, unscreened. All electrons are taken to have one mean free path λ, which isn't calculated. Correlations that make electrons heavier are left out."], "values": {"plasma_frequency_eV": 5.92, "rms_fermi_velocity_1e5_m_per_s": 7.99, "resistivity_times_mean_free_path_1e-16_ohm_m2": 12.1, "lowest_plasma_frequency_eV": 5.09, "highest_plasma_frequency_eV": 6.29, "resistivity_times_mean_free_path_along_best_axis_1e-16_ohm_m2": 10.4, "resistivity_times_mean_free_path_along_worst_axis_1e-16_ohm_m2": 17.8}, "structure": {"cell": {"a": 4.34, "c": 12.255}, "sites": [["Sr", "2a", 0, 0, 0], ["Au", "4e", 0, 0, 0.3871], ["Zn", "2c", 0, 0.5, 0.25], ["In", "2d", 0, 0.5, 0.75]], "relaxed_in": "r²SCAN", "starting_structure": "a calculated one from the Alexandria database"}, "ground_state": {"method": "r²SCAN", "program": "dft", "energy_above_hull_meV_per_atom": 22, "magnetic_order": "none"}, "notes_on_the_results": {"notes": ["The plasma frequency is 6.29 eV in the ab plane and 5.09 along c, with a root mean square of 5.92. On their own k-mesh, these sums have 0.48 states per eV and atom at the Fermi level.", "The resistivity times λ is 10.4 × 10⁻¹⁶ Ω m² in the ab plane and 17.8 along c, with a harmonic mean of 12.1."]}, "run_times": {"this_property": ["r²SCAN single point with band energies, 5 runs (5 atoms, 400 k-points): from 22 s (bands at 87 k-points) to 35 s (bands at 320 k-points) on 4 vCPUs (AMD EPYC), summing to 2.6 min.", "r²SCAN single point with band energies, 2 runs (5 atoms, 400 k-points): 12 s (bands at 444 k-points) and 24 s (bands at 1,183 k-points) on 16 vCPUs (AMD EPYC).", "BoltzTraP2, band interpolation and Boltzmann transport, 4 runs (5 atoms, 5 bands): from 9 s (87 irreducible k-points) to 15 s (1,183 irreducible k-points) on 4 vCPUs (AMD EPYC), summing to 42 s.", "Together these used 23 vCPU-minutes."]}}